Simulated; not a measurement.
{"formula": "MgTi2O5", "space_group": "Cmcm", "property": "the gap in a hybrid made for molecules, with unscreened exchange at long range", "method": {"name": "a long-range corrected hybrid, starting from the crystal as relaxed in r²SCAN", "program": "dft", "settings": {"hybrid": "LC-wPBE"}, "run_in": "LC-ωPBE", "as_run": ["The DFT code calculated the crystal as relaxed in r²SCAN, with no atom moved, in LC-ωPBE, which has no exact exchange at short range and 100% at long range, on PBE."], "in_general": "CAM-B3LYP (Yanai et al., 2004) and LC-ωPBE (Vydrov and Scuseria, 2006) lack a crystal's screening. Spin–orbit coupling and zero-point motion are left out. Allowing for those, in our tests CAM-B3LYP's gaps were 1 to 3 eV too wide in semiconductors and main-group oxides, and LC-ωPBE's 4 to 5, reaching 5 and 7 with partly filled d shells. CAM-B3LYP was within about 1 eV in alkali halides and alkaline-earth fluorides. The DFT code gives the levels and the moments. Our own scripts find the band edges, taking levels between the k-mesh's points from a like hybrid of shorter range.", "caveats": ["Real samples have Mg and Ti partly exchanged. This is the fully ordered structure."]}, "notes": ["The DFT code calculated the crystal as relaxed in r²SCAN, with no atom moved, in LC-ωPBE, which has no exact exchange at short range and 100% at long range, on PBE."], "values": {"band_gap_by_LC-ωPBE_in_eV": 9.88}, "structure": {"cell": {"a": 3.728, "b": 9.724, "c": 10.015}, "sites": [["Mg", "4c", 0, 0.196, 0.25], ["Ti", "8f", 0, 0.1328, 0.5672], ["O", "4c", 0, 0.7833, 0.25], ["O", "8f", 0, 0.0465, 0.113], ["O", "8f", 0, 0.3137, 0.0623]], "relaxed_in": "r²SCAN", "starting_structure": "a calculated one from the Materials Project"}, "notes_on_the_results": {"notes": ["Band gap (LC-ωPBE): 9.88 eV, indirect, from Γ to the zone-boundary point k = (0, 1, 0). The least direct gap is 9.93 eV, at Γ. r²SCAN's own gap is 3.26 eV, and its least direct gap is 3.31 eV. Here k is in the reciprocal axes of the conventional cell."]}, "run_times": {"this_calculation": ["LC-ωPBE single point (16 atoms, 30 k-points): 80 s on 16 vCPUs (Intel Xeon).", "The DFT code, double-range-separated hybrid single point with band energies (16 atoms, 30 k-points, bands at 5 k-points): 27 s on 16 vCPUs (AMD EPYC).", "Together these used 29 vCPU-minutes."]}}